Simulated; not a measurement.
{"formula": "LaRhPdSn2", "space_group": "P2_1/m", "property": "optical response and colour of a metal", "method": {"name": "r²SCAN", "program": "dft", "known_error": "In our tests on 21 metals, its reflectance near 633 nm missed the measured one by 4 percentage points in the median, but by 19 to 28 in copper, TiN and AuAl₂, and in an earlier test by 38 in VN."}, "notes": ["The spectrum is that of independent particles, without local fields or spin–orbit coupling. The free electrons' damping isn't calculated, but taken as 0.1 eV. The transitions between bands are smeared by 0.1 eV, and their lifetimes, which would smooth peaks and dips, are left out.", "A reflectance is a flat surface's at normal incidence, and the colour is that of its mirror reflection in daylight. They and ε are means over polarisations. The film is free-standing and has that mean ε, and the sunlight is AM1.5G. The sphere is far smaller than the wavelength, and a value for a range is a mean over photon energy. The dip is the lowest clear local minimum from 390 to 750 nm, and its place is only rough.", "r²SCAN misplaces the f levels of La, so the transitions from or to them are unreliable.", "The lowest plasmon is taken as the first energy at which ε₁ rises through zero with an ε₂ under 2, or under 5 if that zero is sharp. The strongest peak of energy loss can lie far higher. Over 8 eV ε₁ often grazes zero, so the plasmon can be many eV wide, and another zero could have counted. Its energy hasn't been tested against measurement."], "structure": {"cell": {"a": 4.691, "b": 4.651, "c": 10.252, "beta": 91.99}, "sites": [["La", "2e", 0.2392, 0.25, 0.2479], ["Rh", "2e", 0.2643, 0.25, 0.6244], ["Pd", "2e", 0.7971, 0.25, 0.0015], ["Sn", "2e", 0.2844, 0.25, 0.8752], ["Sn", "2e", 0.7548, 0.25, 0.5009]], "relaxed_in": "r²SCAN", "starting_structure": "a calculated one from the Open Quantum Materials Database"}, "values": {"unscreened_plasma_energy_of_free_electrons_eV": 4.27, "least_unscreened_plasma_energy_over_polarisations_eV": 2.84, "polarisation_of_plasmon_and_onset": "in the direction in which the crystal conducts best", "lowest_plasmon_eV": 13.1, "interband_onset_eV": null, "reflectance_percent": {"450 nm": 38, "550 nm": 45, "633 nm": 47, "650 nm": 49}, "permittivity_at_633_nm": {"ε1": -1.8, "ε2": 9.9}, "dip_in_reflectance": {"wavelength_nm": 410, "reflectance_percent": 34}, "interband_ε2": {"0.5 eV": 81, "0.75 eV": 47, "1 eV": 33, "1.25 eV": 20, "1.5 eV": 14, "2 eV": 10, "3 eV": 7.9, "5 eV": 7.8}, "plasmonic_quality_−ε1/ε2_at_633_nm": 0.19, "colour_CIELAB": {"L*": 73, "a*": -1, "b*": 8, "C*": 8}, "sunlight_absorbed_by_an_opaque_piece_percent": 42, "daylight_through_a_10_nm_film_percent": 40, "width_of_hyperbolic_range_eV": 0.0, "absorption_of_a_small_sphere_in_water_um2_per_um3": {"400 to 700 nm": 24, "700 to 1350 nm": 7.2}, "mean_interband_ε2_from_800_to_2500_nm": 36}, "ground_state": {"method": "r²SCAN", "program": "dft", "energy_above_hull_meV_per_atom": 0, "magnetic_order": "none"}, "notes_on_the_results": {"notes": ["The free electrons' plasma energy is 4.27 eV (4.9 along b, 4.8 along a and 2.8 perpendicular to the ab plane). The plasmon is given for light polarised in the direction in which the crystal conducts best. That polarisation's ε₁ first rises through zero at 1.94 eV, but with an ε₂ of 11 that is too damped to count as a plasmon. The lowest zero that is sharp, or has little loss, is the plasmon at 13.10 eV.", "Up to 8 eV, the mean ε₂ of the transitions between bands has a local peak of 9.8 at 4.0 eV. For light polarised in the direction in which the crystal conducts best, the ε₂ of the transitions between bands is already over 1 at 0.3 eV, the lowest energy that is looked at, so no onset is given. A clear window, in which it stays under 1 just above the plasmon, is looked for only where the plasmon lies under 5 eV.", "At 633 nm, by axis, ε is −4.2 + 8.6i at 22° from c, −1.5 + 10i at 20° from a and 0.16 + 11i along b. Depending on the polarisation, the reflectance runs from 43 to 52%, a contrast of 9 points.", "The absorption of a small sphere of it in water has no strong, clear peak between 0.5 and 5 eV, but rises to 57 μm² per μm³ by 5 eV. The sphere's plasmon needs ε₁ near −3.5 and a small ε₂.", "From 4.54 eV to 6.14 eV, ε₁ is negative for one polarisation and positive for another, and that is the widest of several such stretches. But to count as hyperbolic it has to be larger in size than ε₂ in both, and no such range is 0.05 eV wide. Within that stretch it comes nearest at 4.76 eV, where ε is −0.84 + 8.5i along c and 0.84 + 8.3i along b."]}, "run_times": {"this_property": ["r²SCAN single point with independent-particle optics (10 atoms, 288 k-points, 144-point k-mesh for the optics, 186 bands, k·p interpolation between the k-points): 81 s on 16 vCPUs (AMD EPYC)."]}}